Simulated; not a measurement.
{"formula": "Cs2KRh(CN)6", "space_group": "P2_1/c", "property": "orbital make-up of the electronic states", "method": {"name": "r²SCAN, with Löwdin's projections of the states", "program": "our DFT code", "known_error": "In our tests on 61 crystals, our DFT code and VASP agreed within 0.05 eV on a centre and 1 point on a share nine times in ten, but another choice of orbitals often changes a share by 10 to 60% of itself, and typically moves a centre by 0.1 eV, or by 0.3 for an early metal's d and 0.7 for a metal's p."}, "notes": ["Our DFT code projects the states on free atoms' orbitals, made orthogonal by Löwdin's method, and our own script averages over energy, so counts and shares are approximate.", "A shell's centre is the mean energy of the middle 80% of its filled states, over all its element's atoms, and its marks are the means around their 10% and 90% points. Its count includes its share of the bonds, so a formally empty shell has one too.", "What a shell has below the lowest energy that is counted, as in the 2s bands of N, O and F, is left out, so its count can be short.", "Energies are from the valence-band top, and states are counted down to −12 eV, or −17 for Cs 5p and K 3p. A shell may have gaps between its marks, so its centre is a mean and needn't be a level. Weight in a distant band can pull a mark far out, and the centre too.", "The shares of the highest filled and the lowest empty state are means over any states that are degenerate with them. Those within 0.3 eV can differ, since a flatter band nearby can outweigh that state.", "The empty d shell of Cs isn't projected on, so the other atoms' shares take in part of that weight.", "These states are calculated without spin–orbit coupling, which would split Cs 5p.", "The remaining notes are on the crystal's structure and ground state.", "The gap in r²SCAN is typically 20 to 30% too narrow, by our tests."], "caution": "Some of these results are doubtful; see the notes after them.", "structure": {"cell": {"a": 7.743, "b": 8.266, "c": 13.511, "beta": 124.11}, "sites": [["Cs", "4e", 0.2218, 0.0742, 0.7473], ["K", "2a", 0, 0, 0], ["Rh", "2d", 0.5, 0, 0.5], ["C", "4e", 0.2539, 0.1312, 0.4653], ["C", "4e", 0.3272, 0.7021, 0.955], ["C", "4e", 0.41, 0.0261, 0.3299], ["N", "4e", 0.1084, 0.2056, 0.4426], ["N", "4e", 0.2241, 0.6824, 0.4276], ["N", "4e", 0.3589, 0.0448, 0.2317]], "relaxed_in": "r²SCAN", "starting_structure": "a calculated one from the Open Quantum Materials Database"}, "values": {"filled_shells": {"Cs 5p": {"electrons_per_atom": 6.0, "centre_eV": -5.84, "lower_mark_eV": -5.9, "upper_mark_eV": -5.4}, "K 3p": {"electrons_per_atom": 6.0, "centre_eV": -10.34, "lower_mark_eV": -10.4, "upper_mark_eV": -10.3}, "Rh 4d": {"electrons_per_atom": 7.7, "centre_eV": -2.27, "lower_mark_eV": -5.9, "upper_mark_eV": 0.0}, "C 2p": {"electrons_per_atom": 2.5, "centre_eV": -2.37, "lower_mark_eV": -5.6, "upper_mark_eV": -0.9}, "N 2p": {"electrons_per_atom": 3.7, "centre_eV": -1.68, "lower_mark_eV": -3.5, "upper_mark_eV": -0.4}}, "shares_within_0.3_eV_of_the_valence_band_top_percent": {"Rh 4d": 55, "N 2p": 38, "C 2p": 6, "the rest": 1}, "shares_within_0.3_eV_of_the_conduction_band_bottom_percent": {"Rh 4d": 36, "C 2p": 10, "N 2p": 4, "the rest": 50}, "shares_of_the_highest_filled_state_percent": {"Rh 4d": 54, "N 2p": 38, "C 2p": 7, "the rest": 1}, "shares_of_the_lowest_empty_state_percent": {"Rh 4d": 37, "C 2p": 10, "N 2p": 3, "the rest": 50}}, "ground_state": {"method": "r²SCAN", "program": "our DFT code", "energy_above_hull_meV_per_atom": 1, "magnetic_order": "none"}, "notes_on_the_results": {"notes": ["The highest energy at which Cs 5p holds most of the states is −5.66 eV, and the next band begins 1.20 eV above that. The highest energy at which K 3p holds most of the states is −10.31 eV, and the next band begins 3.45 eV above that.", "The rest of the states lies in shells that aren't named, such as most elements' outer s, or in no orbital, as between the atoms. At the conduction-band bottom it is so large that the named shells are a poor description. Most metals' empty p shells aren't projected on, so their neighbours' counts and shares take in part of that weight."]}, "run_times": {"this_property": ["Our DFT code, r²SCAN single point with density of states (32 atoms, 36 k-points, 245-point k-mesh for the density of states): 61 s on 16 vCPUs (AMD EPYC)."]}}